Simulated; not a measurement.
{"formula": "CsAgHgCl4", "space_group": "P2_1/m", "property": "relaxed structure and formation energy", "method": {"name": "r²SCAN+rVV10", "program": "dft"}, "notes": ["The values with spin–orbit coupling rest on a further run, with no atom moved. All the others leave it out.", "The hull is built from a list of measured and predicted phases of these elements, in the same method. Most of those were relaxed by a learned potential and then loosely by DFT, which in a few left the potential's cell as it was.", "In our tests the cohesive energies of 22 transition metals missed by 0.4 eV per atom on average, and a compound carries its elements' errors in proportion.", "A label such as Cl1 counts that element's sites, in the structure's order.", "The formation energy is relative to bcc Cs, fcc Ag, solid Hg and Cl₂ molecules.", "Our list of phases has no other structure of this formula, so none was compared.", "r²SCAN+rVV10 puts Cu's and Ag's filled d levels too high, so such a compound's gap is typically 1 to 2 eV too narrow, and can close."], "structure": {"cell": {"a": 6.308, "b": 7.189, "c": 9.322, "beta": 104.72}, "sites": [["Cs", "2e", 0.2454, 0.25, 0.0603], ["Ag", "2e", 0.1067, 0.25, 0.4999], ["Hg", "2e", 0.7591, 0.25, 0.6615], ["Cl", "2e", 0.481, 0.25, 0.4288], ["Cl", "2e", 0.6812, 0.25, 0.9085], ["Cl", "4f", 0.0744, -0.001, 0.7126]], "relaxed_in": "r²SCAN+rVV10", "before_relaxation": {"source": "a calculated one from the Alexandria database", "space_group": "P2_1/m", "cell": {"a": 6.804, "b": 7.603, "c": 9.268, "beta": 102.55}, "sites": [["Cs", "2e", 0.235, 0.25, 0.0502], ["Ag", "2e", 0.1027, 0.25, 0.4971], ["Hg", "2e", 0.7369, 0.25, 0.6659], ["Cl", "2e", 0.4721, 0.25, 0.441], ["Cl", "2e", 0.6866, 0.25, 0.9263], ["Cl", "4f", 0.0284, 0.0084, 0.7031]]}}, "values": {"formation_energy_eV_per_atom": -1.214, "energy_above_hull_meV_per_atom": 51, "cohesive_energy_eV_per_atom": 2.63, "band_gap_eV": 1.96, "gap_is_direct": false, "least_direct_gap_eV": 1.98, "density_g_per_cm3": 4.74, "volume_Å3_per_atom": 29.21, "magnetic_order": "none", "formation_energy_with_spin_orbit_eV_per_atom": -1.212, "band_gap_with_spin_orbit_eV": 1.95, "least_direct_gap_with_spin_orbit_eV": 1.97, "dimensions_of_bonding": 3, "is_polar": false, "nearest_neighbours_Å": {"Hg–Cl": 2.42, "Ag–Cl": 2.61, "Cs–Cl": 3.38}, "neighbours": {"Cs": "9 Cl at 3.38 to 3.73 Å", "Ag": "5 Cl (1 at 2.61, 2 at 2.70 and 2 at 2.73 Å) and 1 Hg at 2.96 Å", "Hg": "4 Cl (1 at 2.42, 1 at 2.47 and 2 at 2.64 Å) and 1 Ag at 2.96 Å [HgCl₄, with angles of 86, 99, 120 and 124°]", "Cl1": "1 Hg at 2.42 Å, 1 Ag at 2.61 Å (Hg–Cl–Ag 106°) and 1 Cs at 3.38 Å", "Cl2": "1 Hg at 2.47 Å and 4 Cs (1 at 3.40, 1 at 3.48 and 2 at 3.63 Å)", "Cl3": "1 Hg at 2.64 Å, 2 Ag at 2.70 and 2.73 Å and 2 Cs at 3.63 and 3.73 Å"}, "shortest_distances_of_other_pairs_Å": {"Ag–Ag": 3.84}, "lowest_mixture_of_other_formulas": [{"formula": "CsHgCl3", "space_group": "P3_2", "share_of_atoms": 0.714, "formation_energy_eV_per_atom": -1.502, "structure_is_from": "the Materials Project"}, {"formula": "AgCl", "space_group": "Fm-3m", "share_of_atoms": 0.286, "formation_energy_eV_per_atom": -0.673, "structure_is_from": "the Materials Project"}], "energy_above_that_mixture_meV_per_atom": 51}, "notes_on_the_results": {"notes": ["DFT reaches this structure both by itself and after a learned potential has taken the relaxation's first steps. No distortion of lower symmetry was looked for, except any that an order of spins or orbitals brings, so the crystal may be unstable against one.", "Through its 5 Cl, Ag shares edges with 2 Ag and 1 Hg, and corners with 3 Hg. Through its 4 Cl, Hg shares an edge with 1 Ag, and corners with 3 Ag. That count leaves out Cs.", "No moments survive from a start with parallel spins.", "The band gap is indirect, from the zone-boundary point k = (0, 0, 0.5) to Γ. The least direct gap lies at Γ. Here k is in the reciprocal axes of the conventional cell."], "on_the_method": {"known_error": "On compounds with a large volume per atom in our tests, it missed measured formation enthalpies by 0.06 eV per atom and volumes by 1.7% on average. Its competing phases and elements may have used any of our builds. Put on one zero, their energies agreed within 0.13 meV per atom in nine of ten, but about one magnetic run in fifty ended in another state."}}, "run_times": {"relaxation_and_ground_state": ["The learned potential PET-MAD, first guess at the structure, which DFT may not use (14 atoms): 12 s on 4 vCPUs (AMD EPYC).", "r²SCAN+rVV10 single point, 3 runs (14 atoms): from 14 s (16 k-points) to 29 s (24 k-points, spin-polarised) on 4 vCPUs (Intel Xeon), summing to 70 s.", "r²SCAN+rVV10 single point (14 atoms, 90 k-points): 10 s on 16 vCPUs (Intel Xeon).", "r²SCAN+rVV10 relaxation, 4 runs (14 atoms): from 5 s (24 k-points, 2 steps) to 13 s (24 k-points, 7 steps) on 16 vCPUs (Intel Xeon), summing to 35 s.", "r²SCAN+rVV10 single point with band energies, 2 runs (14 atoms, 24 k-points): 14 s (bands at 20 k-points) and 15 s (bands at 71 k-points) on 16 vCPUs (Intel Xeon).", "r²SCAN+rVV10+SOC single point with band energies (14 atoms, 16 k-points, bands at 13 k-points): 18 s on 16 vCPUs (Intel Xeon).", "Together these used 30 vCPU-minutes."]}}